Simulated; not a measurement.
{"formula": "CdGa2Te4", "space_group": "I-4", "property": "dielectric response", "method": {"name": "r²SCAN perturbation theory for the field, and r²SCAN+rVV10 finite displacements for the vibrations, at 0 K", "program": "dft", "known_error": "In our tests against measurements, in r²SCAN, electronic permittivities of main-group and closed-shell compounds were typically 4% too high (65 crystals), and static ones under 20 were 4% off (85, mostly measured at room temperature)."}, "notes": ["The indices and the reflectance, at normal incidence, hold well below the gap and above the vibrations, and the polarisability is by Clausius and Mossotti's relation. A single permittivity is a mean over directions, and the single index and the reflectance follow from the mean electronic permittivity. The principal indices are listed lowest first, and the birefringence is their spread.", "Tensors have x along a and y in the plane of a and b, and a Born tensor is that of the atom at its site's listed position, with a row for each direction of the field. An element's sites are numbered in the structure's order.", "The listed frequencies are harmonic, at Γ and transverse, with each degenerate set given once. Stability away from Γ wasn't calculated.", "The static permittivity is for a cell that keeps its shape, so it leaves out any part from a piezoelectric strain.", "The values leave out spin–orbit coupling.", "The remaining notes are on the crystal's structure and ground state.", "The gap in r²SCAN+rVV10 is typically 20 to 30% too narrow, by our tests.", "With spin–orbit coupling a gap in r²SCAN+rVV10 is usually too narrow, so it needn't be nearer the real one than the gap without."], "structure": {"cell": {"a": 6.166, "c": 11.767}, "sites": [["Cd", "2a", 0, 0, 0], ["Ga", "2b", 0, 0, 0.5], ["Ga", "2c", 0, 0.5, 0.25], ["Te", "8g", 0.2238, 0.2481, 0.6386]], "relaxed_in": "r²SCAN+rVV10", "starting_structure": "a measured one from the Crystallography Open Database"}, "values": {"static_permittivity": 11.4, "electronic_permittivity": 8.7, "ionic_permittivity": 2.73, "refractive_index": 2.95, "principal_refractive_indices": [2.94, 2.94, 2.966], "birefringence": 0.025, "reflectance_below_the_gap": 0.244, "electronic_polarisability_Å3_per_formula_unit": 38.4, "static_permittivity_tensor": [[11.3, 0, 0], [0, 11.3, 0], [0, 0, 11.6]], "electronic_permittivity_tensor": [[8.65, 0, 0], [0, 8.65, 0], [0, 0, 8.8]], "born_charges_e": [{"site": "Cd", "mean": 2.23, "tensor": [[2.34, -0.32, 0], [0.32, 2.34, 0], [0, 0, 2.01]]}, {"site": "Ga1", "mean": 2.52, "tensor": [[2.47, 0.59, 0], [-0.59, 2.47, 0], [0, 0, 2.64]]}, {"site": "Ga2", "mean": 2.54, "tensor": [[2.46, -0.23, 0], [0.23, 2.46, 0], [0, 0, 2.7]]}, {"site": "Te", "mean": -1.82, "tensor": [[-2.02, -0.38, -0.41], [-0.36, -1.62, 0.38], [-0.39, 0.49, -1.84]]}], "infrared_active_frequencies_cm-1": [52, 64, 75, 92, 141, 156, 176, 194, 208, 217], "permittivity_that_each_adds": [0.28, 0.0, 0.02, 0.12, 0.52, 0.35, 0.32, 0.56, 0.42, 0.14], "other_optical_frequencies_cm-1": [103, 131, 141], "highest_polar_longitudinal_frequency_cm-1": 225}, "measured": ["Measured: highest zone-centre phonon 234 cm⁻¹ (Raman scattering).", "Measured: refractive index 3 (spectroscopic ellipsometry)."], "ground_state": {"method": "r²SCAN+rVV10", "program": "dft", "energy_above_hull_meV_per_atom": 0, "magnetic_order": "none"}, "notes_on_the_results": {"notes": ["Of the 2.73 that the ions add to the mean permittivity, 0.56 comes from the vibration at 194 cm⁻¹ (kinetic energy 64% Ga and 36% Te), 0.52 from that at 141 cm⁻¹ (50% Cd and 48% Te) and 0.42 from that at 208 cm⁻¹ (76% Ga and 24% Te). The lowest vibration that adds 0.1 or more is at 52 cm⁻¹ (60% Te and 30% Cd), and adds 0.28. The polar vibrations' mean frequency, weighted by what each adds and taken over inverse squares, is 117 cm⁻¹.", "The lowest optical vibration's kinetic energy is 60% Te and 30% Cd, and the highest one's 73% Ga and 27% Te."]}, "run_times": {"this_property": ["r²SCAN+rVV10 finite-difference Γ-point phonons with their ground state (7 atoms, 75 k-points): 3.2 min on 4 vCPUs (Intel Xeon Platinum 8488C).", "r²SCAN DFPT permittivity and Born charges with their ground state (7 atoms, 75 k-points, 7×7×7 k-mesh for the density and further k-points of its own for the field's response): 98 s on 4 vCPUs (AMD EPYC 9R45).", "Together these used 19 vCPU-minutes."]}}